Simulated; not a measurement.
{"formula": "C23H13NO2", "space_group": "P2_1/m", "property": "relaxed structure and formation energy", "method": {"name": "r²SCAN+rVV10", "program": "dft", "known_error": "On molecular and organic crystals with hydrogen in our tests, none with a Hubbard U, it put 14 formation energies 0.1 eV per atom below their measured enthalpies, and made volumes 5% too small, on average. Its competing phases and elements may have used any of our builds. Put on one zero, their energies agreed within 0.13 meV per atom in nine of ten, but about one magnetic run in fifty ended in another state."}, "notes": ["The hull is built from a list of measured and predicted phases of these elements, in the same method. Most of those were relaxed by a learned potential and then loosely by DFT, which in a few left the potential's cell as it was.", "The formation energy leaves out zero-point energy, which matters with so much hydrogen.", "The cohesive energy is relative to free atoms, and not to free molecules.", "An organic compound can lie far above the hull and still keep, since its bonds change only over high barriers.", "The groups are judged by their atoms' distances, and leave out bonds to metals.", "A label such as C1 counts that element's sites, in the structure's order.", "The formation energy is relative to graphite, H₂ molecules, O₂ molecules and N₂ molecules.", "Our list of phases has no other structure of this formula, so none was compared."], "caution": "Some of these results are doubtful; see the notes after them.", "values": {"formation_energy_eV_per_atom": -0.027, "energy_above_hull_meV_per_atom": 226, "cohesive_energy_eV_per_atom": 5.62, "band_gap_eV": 1.68, "gap_is_direct": false, "least_direct_gap_eV": 1.71, "density_g_per_cm3": 1.47, "volume_Å3_per_atom": 9.74, "magnetic_order": "none", "covalent_groups_of_non_metals_per_formula_unit": {"C23H13NO2": 1}, "dimensions_of_bonding": 0, "is_polar": false, "nearest_neighbours_Å": {"C–H": 1.08, "C–O": 1.21, "C–N": 1.32, "C–C": 1.37}, "neighbours": {"C1, C4, C6, C7, C8 and C10": "3 C at 1.39 to 1.49 Å", "C2, C5, C9, C13, C14, C15, C16, C18, C19, C20 and C21": "1 H at 1.08 to 1.09 Å and 2 C at 1.37 to 1.41 Å (C–C–C 119 to 121°)", "C3 and C17": "1 N at 1.32 to 1.36 Å and 2 C at 1.41 to 1.48 Å", "C11 and C12": "1 O at 1.21 to 1.22 Å and 2 C at 1.46 to 1.54 Å", "H1, H2, H3, H4, H5, H6, H7, H8, H9, H10 and H11": "1 C at 1.08 to 1.09 Å", "O1 and O2": "1 C at 1.21 to 1.22 Å", "N": "2 C at 1.32 and 1.36 Å (119° apart)"}, "lowest_mixture_of_other_formulas": [{"formula": "C", "share_of_atoms": 0.551}, {"formula": "CH4", "space_group": "I-43m", "share_of_atoms": 0.192, "formation_energy_eV_per_atom": -0.258, "structure_is_from": "the Materials Project"}, {"formula": "NH3·H2O", "space_group": "Pbca", "share_of_atoms": 0.179, "formation_energy_eV_per_atom": -0.675}, {"formula": "H2O", "space_group": "R-3", "share_of_atoms": 0.077, "formation_energy_eV_per_atom": -1.067, "structure_is_from": "the Materials Project"}], "energy_above_that_mixture_meV_per_atom": 226}, "structure": {"cell": {"a": 9.571, "b": 6.826, "c": 11.675, "beta": 94.75}, "sites": [["C", "2e", -0.0015, 0.25, 0.1234], ["C", "2e", 0.0136, 0.25, 0.5736], ["C", "2e", 0.0644, 0.25, 0.8973], ["C", "2e", 0.0954, 0.25, 0.7756], ["C", "2e", 0.1514, 0.25, 0.5428], ["C", "2e", 0.1419, 0.25, 0.1012], ["C", "2e", 0.1754, 0.25, 0.9874], ["C", "2e", 0.2339, 0.25, 0.7441], ["C", "2e", 0.2603, 0.25, 0.6283], ["C", "2e", 0.2507, 0.25, 0.1997], ["C", "2e", 0.3227, 0.25, 0.9591], ["C", "2e", 0.353, 0.25, 0.8315], ["C", "2e", 0.4564, 0.25, 0.3835], ["C", "2e", 0.7118, 0.25, 0.1575], ["C", "2e", 0.7519, 0.25, 0.0469], ["C", "2e", 0.8131, 0.25, 0.2522], ["C", "2e", 0.8957, 0.25, 0.0274], ["C", "2e", 0.9534, 0.25, 0.2357], ["C", "2e", 0.9862, 0.25, 0.6883], ["C", "4f", 0.3018, 0.0734, 0.2462], ["C", "4f", 0.4043, 0.074, 0.3378], ["H", "2e", 0.0315, 0.25, 0.3082], ["H", "2e", 0.1745, 0.25, 0.4535], ["H", "2e", 0.368, 0.25, 0.6068], ["H", "2e", 0.5388, 0.25, 0.4532], ["H", "2e", 0.6013, 0.25, 0.1712], ["H", "2e", 0.6734, 0.25, 0.9742], ["H", "2e", 0.7788, 0.25, 0.3383], ["H", "2e", 0.8795, 0.25, 0.7118], ["H", "2e", 0.9269, 0.25, 0.5077], ["H", "4f", 0.2646, 0.5631, 0.2074], ["H", "4f", 0.4455, 0.5642, 0.3711], ["O", "2e", 0.4227, 0.25, 0.0299], ["O", "2e", 0.4746, 0.25, 0.8085], ["N", "2e", 0.9309, 0.25, 0.9173]], "relaxed_in": "r²SCAN+rVV10", "before_relaxation": {"source": "a measured one from the Crystallography Open Database", "space_group": "P2_1/m", "cell": {"a": 9.638, "b": 7.105, "c": 11.862, "beta": 95.86}, "sites": [["C", "2e", 0.0045, 0.25, 0.1195], ["C", "2e", 0.0096, 0.25, 0.5795], ["C", "2e", 0.0658, 0.25, 0.8978], ["C", "2e", 0.0943, 0.25, 0.7775], ["C", "2e", 0.144, 0.25, 0.55], ["C", "2e", 0.1463, 0.25, 0.098], ["C", "2e", 0.1771, 0.25, 0.9869], ["C", "2e", 0.2299, 0.25, 0.7465], ["C", "2e", 0.2526, 0.25, 0.6325], ["C", "2e", 0.2561, 0.25, 0.1968], ["C", "2e", 0.3224, 0.25, 0.957], ["C", "2e", 0.3498, 0.25, 0.8329], ["C", "2e", 0.4556, 0.25, 0.3817], ["C", "2e", 0.7217, 0.25, 0.1516], ["C", "2e", 0.7586, 0.25, 0.0441], ["C", "2e", 0.8228, 0.25, 0.2446], ["C", "2e", 0.901, 0.25, 0.0259], ["C", "2e", 0.9596, 0.25, 0.2292], ["C", "2e", 0.9839, 0.25, 0.6917], ["C", "4f", 0.3067, 0.0828, 0.243], ["C", "4f", 0.4066, 0.0836, 0.3367], ["H", "2e", 0.0257, 0.25, 0.2921], ["H", "2e", 0.1604, 0.25, 0.474], ["H", "2e", 0.3435, 0.25, 0.6126], ["H", "2e", 0.523, 0.25, 0.4437], ["H", "2e", 0.6278, 0.25, 0.1633], ["H", "2e", 0.6903, 0.25, 0.9828], ["H", "2e", 0.7958, 0.25, 0.3176], ["H", "2e", 0.8925, 0.25, 0.7103], ["H", "2e", 0.9351, 0.25, 0.5231], ["H", "4f", 0.2741, 0.5309, 0.2117], ["H", "4f", 0.4398, 0.5295, 0.3684], ["O", "2e", 0.4235, 0.25, 0.0254], ["O", "2e", 0.4686, 0.25, 0.8104], ["N", "2e", 0.9322, 0.25, 0.9165]]}}, "measured": ["Measured at 296 K: a = 9.638 Å, b = 7.105 Å, c = 11.862 Å and β = 95.86° (Chem.Commun., 2014; COD 7115526). The relaxed volume is 5.9% smaller. In the measured cell, the relaxed fractional coordinates put every atom but H within 0.14 Å of its measured place, and every H within 0.31 Å. A measured place of H is often rough, above all where it was found with X-rays, which hardly see H and put it too near the atom that it is bonded to."], "notes_on_the_results": {"notes": ["DFT reaches this structure both by itself and after a learned potential has taken the relaxation's first steps. No distortion of lower symmetry was looked for, except any that an order of spins or orbitals brings, so the crystal may be unstable against one.", "Its volume ends 6% smaller than in the measured structure from which it began. The calculation leaves out thermal and zero-point expansion.", "The strongest bonds, judged by their lengths, form separate C₂₃H₁₃O₂N groups, and the shortest contact between those is H–H at 2.09 Å. Between atoms other than H it is C–O at 3.03 Å.", "No moments survive from a start with parallel spins.", "The band gap is indirect, from the zone-boundary point k = (0, 0, 0.5) to a point near k = (0.03, 0.3, −0.46). At their nearest, the two edges' k-points lie 0.28 Å⁻¹ apart. The least direct gap lies at a point near k = (0.03, 0.3, −0.46). Here k is in the reciprocal axes of the conventional cell.", "In our tests on crystals of molecules, so narrow a gap in r²SCAN+rVV10 was typically 25 to 40% narrower than HSE06's, which may itself be too narrow."]}, "run_times": {"relaxation_and_ground_state": ["The learned potential PET-MAD, first guess at the structure, which DFT may not use (78 atoms): 66 s on 4 vCPUs (AMD EPYC).", "r²SCAN+rVV10 single point, 2 runs (78 atoms, spin-polarised): 9 s (18 k-points) and 30 s (12 k-points) on 16 vCPUs.", "r²SCAN+rVV10 relaxation, 5 runs (78 atoms): from 6 s (18 k-points, 2 steps) to 26 s (60 k-points, 2 steps) on 16 vCPUs, summing to 70 s.", "r²SCAN+rVV10 single point with band energies, 3 runs (78 atoms, 18 k-points): from 18 s (bands at 61 k-points) to 29 s (bands at 50 k-points) on 16 vCPUs, summing to 67 s.", "Together these used 51 vCPU-minutes."]}}